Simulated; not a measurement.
{"formula": "BaHCl", "space_group": "P4/nmm", "property": "Seebeck coefficient against doping and temperature", "of": {"carriers": "electrons"}, "method": {"name": "Boltzmann equation at a constant relaxation time, on r²SCAN's bands with spin–orbit coupling", "program": "The DFT code and BoltzTraP2 26.3.1", "known_error": "In our only tests with gaps over 1 eV in r²SCAN, on three oxides and TiCoSb, whose gaps reach 2.2 eV, it fell short of all 14 measured coefficients, typically by a third."}, "notes": ["BoltzTraP2 interpolated the bands from 111 k-points that symmetry leaves distinct, and misses further points near the edges by about 1 meV.", "Each mass is that of one parabolic band with as many electrons and the same conductivity or Seebeck coefficient.", "The values without an axis are for grains of all orientations side by side.", "While one sign of carrier conducts, the coefficient depends on how the relaxation time changes with energy, and not on its length. The second set of values has scattering in proportion to the density of states, which in doped crystals missed measurements by more, nearly always falling short, and sometimes had the wrong sign.", "The highest power factor is sought among the dopings of 10¹⁷ to 10²¹ per cm³ that give the coefficient the carriers' own sign, and leave the Fermi level within 0.5 eV of the gap.", "Doping only moves the Fermi level in the static crystal's bands, which is crude at 10²¹ per cm³. Phonon drag and polarons are left out, and whether the crystal can be so doped or so heated isn't calculated.", "The remaining notes are on the crystal's structure and ground state.", "The gap in r²SCAN is typically 20 to 30% too narrow, by our tests."], "caution": "Some of these results are doubtful; see the notes after them.", "structure": {"origin_choice": 2, "cell": {"a": 4.401, "c": 7.233}, "sites": [["Ba", "2c", 0.25, 0.25, 0.2075], ["H", "2a", 0.75, 0.25, 0], ["Cl", "2c", 0.25, 0.25, 0.654]], "relaxed_in": "r²SCAN", "starting_structure": "a measured one from the Crystallography Open Database"}, "values": {"net_doping_per_cm3": [1e+18, 1e+19, 1e+20, 1e+21], "seebeck_coefficient_microvolt_per_K": {"300 K": [-420, -228, -77, null], "600 K": [-510, -314, -136, null], "900 K": [-563, -366, -179, null]}, "seebeck_coefficient_with_scattering_by_density_of_states_microvolt_per_K": {"300 K": [-371, -185, -51, null], "600 K": [-462, -268, -99, null], "900 K": [-514, -317, -136, null]}, "seebeck_coefficient_by_axis_microvolt_per_K": {"a": {"300 K": [-420, -228, -77, null], "600 K": [-511, -315, -138, null], "900 K": [-565, -368, -182, null]}, "c": {"300 K": [-419, -227, -75, null], "600 K": [-506, -310, -131, null], "900 K": [-555, -358, -169, null]}}, "conductivity_over_relaxation_time_1e18_per_ohm_m_s": {"300 K": [0.051, 0.51, 4.9, null], "600 K": [0.05, 0.5, 4.9, null], "900 K": [0.049, 0.49, 4.8, null]}, "conductivity_over_relaxation_time_by_axis_1e18_per_ohm_m_s": {"a": {"300 K": [0.059, 0.58, 5.7, null], "600 K": [0.058, 0.58, 5.7, null], "900 K": [0.057, 0.57, 5.6, null]}, "c": {"300 K": [0.035, 0.35, 3.3, null], "600 K": [0.034, 0.34, 3.2, null], "900 K": [0.032, 0.32, 3.1, null]}}, "fermi_level_above_the_conduction_band_bottom_eV": {"300 K": [-0.06, 0.01, 0.13, null], "600 K": [-0.18, -0.05, 0.12, null], "900 K": [-0.31, -0.13, 0.09, null]}, "conductivity_mass_in_electron_masses": {"300 K": [0.56, 0.56, 0.57, null], "600 K": [0.57, 0.57, 0.58, null], "900 K": [0.58, 0.58, 0.59, null]}, "seebeck_mass_in_electron_masses": {"300 K": [0.56, 0.57, 0.57, null], "600 K": [0.57, 0.57, 0.57, null], "900 K": [0.57, 0.57, 0.58, null]}, "highest_power_factor_over_relaxation_time_1e10_W_per_m_K2_s": {"300 K": 3.2, "600 K": 9.0, "900 K": 16}, "doping_at_that_power_factor_per_cm3": {"300 K": 4e+19, "600 K": 1e+20, "900 K": 2e+20}, "seebeck_coefficient_at_that_power_factor_microvolt_per_K": {"300 K": -130, "600 K": -131, "900 K": -136}, "gap_of_these_bands_eV": 3.79}, "ground_state": {"method": "r²SCAN", "program": "dft", "energy_above_hull_meV_per_atom": 0, "magnetic_order": "none"}, "notes_on_the_results": {"notes": ["The bands have a gap of 3.79 eV, against a gap of 3.79 eV without spin–orbit coupling.", "Within 0.3 eV of their bottom, the conduction bands have minima at Z (one valley). Valleys with a barrier of under 15 meV between them count as one.", "A null Seebeck coefficient at one doping is where the Fermi level would lie over 0.5 eV beyond the gap, which wasn't calculated."]}, "run_times": {"this_property": ["r²SCAN+SOC single point with band energies, 2 runs (6 atoms, 64 k-points): 6 s (bands at 40 k-points) and 8 s (bands at 87 k-points) on 16 vCPUs (AMD EPYC).", "r²SCAN+SOC single point with band energies (6 atoms, 64 k-points, bands at 20 k-points): 13 s on 4 vCPUs (Intel Xeon).", "BoltzTraP2, band interpolation and Boltzmann transport (6 atoms, 4 bands, 111 irreducible k-points): 6 s on 4 vCPUs (AMD EPYC).", "BoltzTraP2, band interpolation and search for valleys (6 atoms, 4 bands, 111 irreducible k-points): 3 s on 4 vCPUs (AMD EPYC).", "Together these used 5.2 vCPU-minutes."]}}